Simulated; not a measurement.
{"formula": "Rh2SnBi", "space_group": "P-6m2", "property": "electric field gradients and quadrupole couplings", "method": {"name": "r²SCAN", "program": "dft", "known_error": "In our tests on 74 crystals, 83 quadrupole couplings of various elements lay typically 10% from the measured ones, and within 25% four times in five, though small ones can be far off."}, "notes": ["The gradients are for atoms at rest. Vzz is the tensor's principal value of largest size. A coupling is the size of eQVzz/h, for the isotope's tabulated quadrupole moment Q (Stone, IAEA, INDC(NDS)-0833, 2021, and for Bi arXiv:2503.19488). The gradients are calculated with harder PAW data than usual, which can change the gradients at elements other than Bi by about a tenth.", "Spin–orbit coupling is left out, which can move the gradients at and beside Sn and Bi. In our tests it moved some heavy elements' by next to nothing, and Bi's in Bi₂Se₃ by over half."], "caution": "Some of these results are doubtful; see the notes after them.", "structure": {"cell": {"a": 4.036, "c": 5.676}, "sites": [["Rh", "2g", 0, 0, 0.2446], ["Sn", "1c", "1/3", "2/3", 0], ["Bi", "1f", "2/3", "1/3", 0.5]], "relaxed_in": "r²SCAN", "starting_structure": "a calculated one, made by putting other elements into a structure from the Materials Project or the Crystallography Open Database and relaxing it with the learned potential PET-OMat"}, "values": {"sites": {"Rh": {"Vzz_1e21_V_per_m2": -7.28, "asymmetry": 0.0}, "Sn": {"Vzz_1e21_V_per_m2": 9.62, "asymmetry": 0.0}, "Bi": {"Vzz_1e21_V_per_m2": 20.0, "asymmetry": 0.0, "Vzz_axis": "along c", "isotope": "209Bi", "quadrupole_coupling_size_MHz": 204, "highest_NQR_line_MHz": 34.0}}}, "ground_state": {"method": "r²SCAN", "program": "dft", "energy_above_hull_meV_per_atom": 17, "magnetic_order": "none"}, "notes_on_the_results": {"notes": ["By Löwdin's projections, Bi's p orbital along the axis of Vzz holds 0.97 electrons, and the two across it 1.05 each on average. These counts move charge from anions to cations, so they compare only between sites with like neighbours, and to about 0.03 electron. In our tests an imbalance of under 0.2 electron followed the gradient poorly.", "At Rh and Sn, a coarser mesh of k-points may change the gradient by up to a quarter, or by 0.04 × 10²¹ V/m² where it is small.", "The remaining notes are on the crystal's structure and ground state.", "The crystal lies 17 meV per atom above another structure of this formula, one from OQMD in space group P2_1/c."]}, "run_times": {"this_property": ["r²SCAN single point with electric field gradients (4 atoms, 15,680 k-points, 800 eV cutoff): 51 s on 16 vCPUs (AMD EPYC).", "r²SCAN single point with electric field gradients (4 atoms, 6,000 k-points, 800 eV cutoff): 66 s on 4 vCPUs (AMD EPYC).", "r²SCAN single point (4 atoms, 3,468 k-points): 27 s on 4 vCPUs (AMD EPYC).", "Together these used 20 vCPU-minutes."]}}